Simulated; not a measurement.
{"formula": "C7H5CaNO5", "space_group": "P2_1/c", "property": "electric field gradients and quadrupole couplings", "method": {"name": "r²SCAN+rVV10", "program": "dft", "known_error": "In our tests on 74 crystals, 83 quadrupole couplings of various elements lay typically 10% from the measured ones, and within 25% four times in five, though small ones can be far off."}, "notes": ["The gradients are for atoms at rest. Vzz is the tensor's principal value of largest size. A coupling is the size of eQVzz/h, for the isotope's tabulated quadrupole moment Q (Stone, IAEA, INDC(NDS)-0833, 2021). A site's number counts its element's sites in the structure's order.", "Our tests had no ²H, and no ¹⁴N in a molecule. Where water or a CH₃, NH₃ or NH₄ group turns, a measured coupling is an average, and can be far smaller.", "The remaining notes are on the crystal's structure and ground state.", "The gap in r²SCAN+rVV10 is typically 20 to 30% too narrow, by our tests."], "caution": "Some of these results are doubtful; see the notes after them.", "structure": {"cell": {"a": 11.187, "b": 9.909, "c": 7.814, "beta": 105.36}, "sites": [["Ca", "4e", 0.0983, 0.1569, 0.4848], ["C", "4e", 0.1086, 0.6273, 0.7833], ["C", "4e", 0.2268, 0.1098, 0.1432], ["C", "4e", 0.2469, 0.61, 0.8159], ["C", "4e", 0.2995, 0.5076, 0.7364], ["C", "4e", 0.3252, 0.7086, 0.9127], ["C", "4e", 0.426, 0.5139, 0.7503], ["C", "4e", 0.4509, 0.7023, 0.9248], ["O", "4e", 0.0532, 0.5688, 0.8836], ["O", "4e", 0.0611, 0.7038, 0.6579], ["O", "4e", 0.1395, 0.1547, 0.2022], ["O", "4e", 0.2569, 0.1636, 0.0148], ["O", "4e", 0.2666, 0.0584, 0.6957], ["N", "4e", 0.5008, 0.6083, 0.8419], ["H", "4e", 0.2695, 0.0878, 0.8162], ["H", "4e", 0.2879, 0.7102, 0.4758], ["H", "4e", 0.3481, 0.0832, 0.6768], ["H", "4e", 0.4688, 0.0625, 0.1864], ["H", "4e", 0.5152, 0.7246, 0.5026]], "relaxed_in": "r²SCAN+rVV10", "starting_structure": "a measured one from the Crystallography Open Database"}, "values": {"sites": {"Ca": {"Vzz_1e21_V_per_m2": -1.48, "asymmetry": 0.49, "isotope": "43Ca", "quadrupole_coupling_size_MHz": 1.46, "highest_NQR_line_MHz": 0.304}, "C1": {"Vzz_1e21_V_per_m2": 3.73, "asymmetry": 0.2}, "C2": {"Vzz_1e21_V_per_m2": 3.64, "asymmetry": 0.23}, "C3": {"Vzz_1e21_V_per_m2": 3.69, "asymmetry": 0.14}, "C4": {"Vzz_1e21_V_per_m2": 2.18, "asymmetry": 0.31}, "C5": {"Vzz_1e21_V_per_m2": 2.83, "asymmetry": 0.13}, "C6": {"Vzz_1e21_V_per_m2": 3.14, "asymmetry": 0.52}, "C7": {"Vzz_1e21_V_per_m2": 3.15, "asymmetry": 0.63}, "O1": {"Vzz_1e21_V_per_m2": -11.9, "asymmetry": 0.74, "isotope": "17O", "quadrupole_coupling_size_MHz": 7.36, "highest_NQR_line_MHz": 2.03}, "O2": {"Vzz_1e21_V_per_m2": -13.2, "asymmetry": 0.38, "isotope": "17O", "quadrupole_coupling_size_MHz": 8.17, "highest_NQR_line_MHz": 2.39}, "O3": {"Vzz_1e21_V_per_m2": -11.8, "asymmetry": 0.68, "isotope": "17O", "quadrupole_coupling_size_MHz": 7.33, "highest_NQR_line_MHz": 2.04}, "O4": {"Vzz_1e21_V_per_m2": -12.5, "asymmetry": 0.54, "isotope": "17O", "quadrupole_coupling_size_MHz": 7.71, "highest_NQR_line_MHz": 2.2}, "O5": {"Vzz_1e21_V_per_m2": -12.6, "asymmetry": 0.86, "isotope": "17O", "quadrupole_coupling_size_MHz": 7.81, "highest_NQR_line_MHz": 2.11}, "N": {"Vzz_1e21_V_per_m2": -8.71, "asymmetry": 0.25, "Vzz_axis": "along a", "isotope": "14N", "quadrupole_coupling_size_MHz": 4.3, "highest_NQR_line_MHz": 3.49}, "H1": {"Vzz_1e21_V_per_m2": 3.54, "asymmetry": 0.11, "isotope": "2H", "quadrupole_coupling_size_MHz": 0.245, "highest_NQR_line_MHz": 0.191}, "H2": {"Vzz_1e21_V_per_m2": 2.86, "asymmetry": 0.07, "isotope": "2H", "quadrupole_coupling_size_MHz": 0.197, "highest_NQR_line_MHz": 0.152}, "H3": {"Vzz_1e21_V_per_m2": 2.92, "asymmetry": 0.14, "isotope": "2H", "quadrupole_coupling_size_MHz": 0.202, "highest_NQR_line_MHz": 0.158}, "H4": {"Vzz_1e21_V_per_m2": 2.81, "asymmetry": 0.06, "isotope": "2H", "quadrupole_coupling_size_MHz": 0.194, "highest_NQR_line_MHz": 0.149}, "H5": {"Vzz_1e21_V_per_m2": 2.78, "asymmetry": 0.05, "isotope": "2H", "quadrupole_coupling_size_MHz": 0.192, "highest_NQR_line_MHz": 0.146}}}, "ground_state": {"method": "r²SCAN+rVV10", "program": "dft", "energy_above_hull_meV_per_atom": 181, "magnetic_order": "none"}, "notes_on_the_results": {"notes": ["By Löwdin's projections, N's p orbital along the axis of Vzz holds 1.57 electrons, and the two across it 1.16 each on average. These counts move charge from anions to cations, so they compare only between sites with like neighbours, and to about 0.03 electron. In our tests such counts followed large changes of a gradient, but not always those of about 10%.", "Where the asymmetry is near 1, Vzz's sign and axis say little."]}, "run_times": {"this_property": ["r²SCAN+rVV10 single point with electric field gradients (76 atoms, 48 k-points): 35 s on 16 vCPUs (AMD EPYC).", "r²SCAN+rVV10 single point (76 atoms, 48 k-points): 62 s on 16 vCPUs (AMD EPYC).", "Together these used 26 vCPU-minutes."]}}